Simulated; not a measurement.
{"formula": "CaLaON", "space_group": "R3m", "property": "elastic stiffness", "method": {"name": "r²SCAN, from the stresses under strains of about 1% with the atoms relaxed, at 0 K", "program": "dft", "known_error": "In our tests of r²SCAN on semiconductors and insulators without moments, the bulk modulus was typically 6% from the measured one (167 crystals), and the shear modulus 4%, mostly too high (57)."}, "notes": ["The constants are the independent ones, in Voigt's notation, with x along a and y in the plane of a and b.", "The first three moduli are a polycrystal's, as Hill's means of Reuss's and Voigt's bounds, and they give the sound speeds and the Debye temperature. The hydrostatic bulk modulus is a single crystal's, in the limit of zero pressure. The minimum conductivity is Cahill's estimate of what vibrations alone would carry in the same solid fully disordered, at high temperature, and isn't the crystal's.", "An elastically stable crystal can still have unstable vibrations.", "The remaining notes are on the crystal's structure and ground state.", "The gap in r²SCAN is typically 20 to 30% too narrow, by our tests."], "structure": {"cell": {"a": 3.627, "c": 17.436}, "sites": [["Ca", "3a", 0, 0, 0], ["La", "3a", 0, 0, 0.4957], ["O", "3a", 0, 0, 0.2551], ["N", "3a", 0, 0, 0.7559]], "relaxed_in": "r²SCAN", "starting_structure": "a calculated one from the Alexandria database"}, "values": {"bulk_modulus_GPa": 111, "shear_modulus_GPa": 60.3, "young_modulus_GPa": 153, "poisson_ratio": 0.27, "elastically_stable": true, "elastic_constants_GPa": {"C11": 203, "C12": 74.7, "C13": 64.2, "C33": 185, "C44": 56.2, "C14": -10.5}, "density_g_per_cm3": 5.24, "hydrostatic_bulk_modulus_GPa": 110, "bulk_modulus_bounds_GPa": [110, 111], "shear_modulus_bounds_GPa": [59.4, 61.2], "universal_anisotropy_index": 0.16, "bulk_over_shear_modulus": 1.83, "young_moduli_along_x_y_z_GPa": [162, 162, 155], "linear_compressibilities_along_x_y_z_per_TPa": [2.8, 2.8, 3.47], "longitudinal_sound_speed_km_per_s": 6.04, "transverse_sound_speed_km_per_s": 3.39, "mean_sound_speed_km_per_s": 3.77, "debye_temperature_K": 441, "minimum_lattice_thermal_conductivity_W_per_m_K": 1.1}, "ground_state": {"method": "r²SCAN", "program": "dft", "energy_above_hull_meV_per_atom": 71, "magnetic_order": "none"}, "run_times": {"this_property": ["r²SCAN relaxation in a fixed cell for the elastic constants, 4 runs (4 atoms, 256 k-points, 5 steps): 25 to 26 s each on 4 vCPUs (Intel Xeon), summing to 1.7 min."]}}